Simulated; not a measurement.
{"material": "amorphous Fe₃₉Co₃₁B₂₀Ta₁₀", "nominal_atomic_percent": {"B": 20.0, "Co": 31.0, "Fe": 39.0, "Ta": 10.0}, "how_its_cells_were_made": "The learned potential PET-OMat-S 1.0 cooled 4 melts of about 100 atoms (starting temperature 3500 to 3700 K) at 95 to 100 K/ps, with its pressure corrected to DFT's, to 45% of their starting temperature, and then to 300 K in a few ps. VASP, in r²SCAN at one k-point, with collinear spin from a ferromagnetic start, then relaxed each glass's atoms and volume at 0 K. So fast a quench leaves more disorder than a real glass has, and the composition may really crystallise or unmix.", "cell": "Number 1 of 4. One cell's values scatter about the glass's.", "atoms_in_the_cell": {"B": 20, "Co": 30, "Fe": 38, "Ta": 10}, "structure": {"method": "A learned potential's quench, relaxed in r²SCAN by VASP.", "cubic_cell_side_angstrom": 10.2, "positions_angstrom": {"B": [[9.81, 8.49, 0.06], [6.24, 4.53, 3.16], [9.9, 1.8, 8.41], [8.99, 7.43, 2.81], [8.34, 4.95, 0.32], [9.31, 2.35, 3.94], [5.29, 10.18, 6.3], [4.75, 3.56, 8.24], [0.94, 8.23, 7.4], [4.82, 3.96, 6.5], [8.03, 6.18, 5.22], [0.75, 5.23, 2.32], [3.96, 4.33, 9.67], [0.04, 5.31, 6.19], [7.69, 1.95, 4.0], [6.52, 1.14, 6.76], [4.11, 1.67, 2.57], [7.19, 1.83, 10.0], [2.64, 2.04, 3.57], [9.81, 3.82, 3.06]], "Co": [[2.64, 0.15, 2.92], [3.99, 8.13, 9.41], [2.53, 2.77, 5.65], [4.75, 6.13, 0.32], [0.53, 7.21, 1.57], [2.67, 6.07, 9.52], [6.52, 7.84, 9.03], [9.52, 7.15, 6.34], [1.35, 7.95, 9.36], [3.69, 2.23, 9.36], [9.02, 5.45, 2.09], [10.16, 5.75, 9.98], [0.9, 6.0, 7.82], [0.22, 3.64, 1.07], [2.25, 6.24, 3.44], [3.5, 8.26, 3.74], [1.19, 9.68, 0.76], [6.64, 5.55, 1.32], [6.11, 3.84, 9.83], [1.55, 7.45, 5.55], [5.05, 10.0, 2.91], [4.96, 8.35, 7.22], [1.62, 3.75, 3.36], [3.93, 6.48, 5.43], [6.68, 0.38, 4.77], [7.16, 7.0, 6.83], [7.93, 1.06, 8.35], [7.23, 6.38, 3.41], [8.42, 8.23, 4.68], [2.74, 2.58, 1.44]], "Fe": [[9.07, 7.68, 8.52], [5.92, 2.35, 3.2], [2.0, 5.12, 5.58], [4.77, 6.29, 2.89], [9.0, 0.23, 4.08], [8.33, 4.65, 6.7], [6.69, 3.11, 7.69], [2.89, 7.25, 7.47], [2.91, 4.29, 7.59], [8.05, 4.13, 4.27], [7.83, 9.52, 10.0], [0.43, 3.65, 7.49], [3.46, 0.18, 0.66], [5.45, 1.52, 0.88], [0.06, 9.53, 6.06], [8.2, 7.23, 0.73], [1.69, 3.95, 9.56], [4.85, 3.86, 1.56], [1.03, 1.21, 4.76], [2.66, 5.08, 1.44], [9.25, 1.28, 0.19], [8.78, 3.37, 9.2], [4.3, 1.2, 4.7], [2.67, 9.87, 8.5], [10.0, 6.02, 4.18], [6.01, 5.36, 5.3], [4.26, 1.87, 7.01], [7.22, 8.69, 2.8], [1.47, 1.43, 7.25], [2.87, 7.84, 1.44], [7.41, 0.7, 2.1], [1.38, 1.6, 9.8], [0.18, 3.59, 5.18], [9.29, 9.32, 1.84], [7.65, 5.69, 8.81], [6.27, 2.84, 5.44], [7.64, 9.35, 6.88], [10.1, 9.92, 8.47]], "Ta": [[5.15, 5.82, 7.96], [2.96, 9.55, 5.9], [5.54, 8.55, 1.03], [4.03, 4.02, 4.06], [7.83, 3.16, 1.73], [5.73, 8.21, 4.88], [0.45, 1.44, 2.3], [8.8, 1.81, 6.19], [0.88, 8.73, 3.59], [5.49, 0.22, 8.73]]}}, "density": {"method": "The volume that VASP's r²SCAN gave after the learned potential's quench.", "known_error": "Against 31 measured amorphous metals it was 3% high on average, and its root-mean-square error in a change was 9%.", "g_per_cm3": 9.26}}